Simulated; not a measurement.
{"material": "PbTiO₃/K₀.₅Ag₀.₅Ta₀.₅Nb₀.₅O₃ on SrTiO₃(001)", "family": "junctions of perovskite oxides", "design": {"substrate": "SrTiO3", "face": "001", "first": "PbTiO3", "second": "K0.5Ag0.5Ta0.5Nb0.5O3"}, "junction": "PbTiO₃/K₀.₅Ag₀.₅Ta₀.₅Nb₀.₅O₃ on SrTiO₃(001)", "structure": "perovskite", "substrate": "SrTiO₃", "face": "(001)", "method": {"program": "dft", "version": "0.2.0 for most permittivities and relaxations of superlattices", "settings": "PAW at 520 eV. Each layer is relaxed in r²SCAN as a strained bulk crystal. Its band edges are those of a dielectric-dependent hybrid, which is PBE0 with its share of exact exchange set once to the inverse of the layer's electronic permittivity in r²SCAN. r²SCAN adds the shifts from a finer k-mesh and from spin–orbit coupling. The potentials at the atoms of an r²SCAN superlattice line up the two layers, whose middles are held while the interfaces relax, and the barriers are the mean of its two interfaces'."}, "check_against_measurements": {"summary": "The barrier for holes was compared with five measured junctions (Schafranek et al., 2011; Treske et al., 2015; Baniecki et al., 2017; Kim et al., 2019; Hoffmann et al., 2026), which are too few for a verdict. Two of the five are photoemission values that their authors think 0.3 and 0.4 eV too small, and two more junctions were left out since laboratories disagree. Its mean error was 0.58 eV in a value, more than the measured values' mean size of 0.34 eV, and 0.43 eV in a change between two junctions, which beats predicting no change (0.73 eV) only through one of the five. Two barriers calculated as 1.1 eV were measured as 0.16 and 0.30 eV, and one calculated as −0.54 eV as 0.15 eV. HSE06, which hadn't been chosen beforehand, did better on the same five, with 0.37 eV in a value and 0.16 eV in a change. The barrier for electrons did worse than predicting no change, with a mean error of 1.2 eV on six junctions, whose values were derived from valence offsets and gaps, or from tunnelling fits that their authors call underestimates (Kim et al., 2017 and 2019; Cho et al., 2021). Alloys and the gaps are unchecked.", "properties": {"barrier for holes": {"bar": "missed, with too few cases, an error in a change of 0.43 eV, against a bar of 0.35 and 0.73 for predicting no change, and an error in a value of 0.58 eV, against a bar of 0.17", "least_change_taken_as_resolved": "0.75 eV"}}, "failed": {"barrier for electrons": "an error in a change of 0.83 eV, against a bar of 0.13 and 0.27 for predicting no change"}}, "warnings": "An alloy is one small ordered cell, the interfaces are undoped, and the atoms don't vibrate. Whether a layer could be grown, or would relax its strain, separate or take another structure, is untested. Each bulk layer keeps a centre of inversion, so a ferroelectric is calculated unpolarised. The superlattice's free planes can polarise. In five junctions with a titanate, barring their moves in the plane changed the r²SCAN line-up by up to 0.05 eV. Relaxed in the DFT code's r²SCAN, eleven alloys' lattice constants lay from 0.1% below to 0.8% above the interpolated ones, so an alloy's strains can be out by that much. Two B cations in equal amounts are in rock-salt order, whose gap may be far from a random alloy's. The layers share an AO plane at one interface and a BO₂ plane at the other, and the barriers are the mean of the two. Those planes leave no charge even where the cations' valences differ, so any electron gas is left out.", "definitions": "The barrier for electrons is the second layer's conduction edge less the first's, and that for holes is the first's valence edge less the second's. Of the four methods, the last is the result, and the only one that the check against measurements speaks of. The substrate only sets the lattice in the plane. Strain is positive under tension, against a lattice that in an alloy is interpolated linearly between calculated ones.", "barriers_from_the_first_layer_into_the_second_eV": {"r²SCAN": {"electrons": -0.119, "holes": 0.318}, "HSE06": {"electrons": -0.311, "holes": 0.734}, "dielectric-dependent hybrid": {"electrons": -0.115, "holes": 0.765}, "that hybrid with spin–orbit coupling": {"electrons": -0.13, "holes": 0.719}}, "calculated_alignment": "staggered (type II)", "layers": [{"material": "PbTiO₃", "is_an_ordered_model_of_an_alloy": false, "strains_along_the_cell_vectors_in_the_plane_percent": [-0.72, -0.72], "principal_strains_in_the_plane_percent": [-0.72, -0.72], "strain_along_the_growth_percent": 0.75, "mean_bonds_A": {"Ti–O": 1.966}, "mean_B_O_B_angles_degrees": {"in the plane": 171.3, "across the plane": 179.8}, "electronic_permittivity_r2scan": 7.59, "share_of_exact_exchange": 0.132, "orbitals_of_the_edges_r2scan": {"valence": {"O 2p": 0.729, "Pb 6s": 0.269}, "conduction": {"Ti 3d": 0.999}}, "gap_eV": {"r²SCAN": 1.809, "HSE06": 2.621, "dielectric-dependent hybrid": 2.442, "that hybrid with spin–orbit coupling": 2.41}, "structure_before_relaxing_A": {"symbols": ["O", "O", "O", "O", "O", "O", "O", "O", "O", "O", "O", "O", "Ti", "Ti", "Ti", "Ti", "Pb", "Pb", "Pb", "Pb"], "cell": [[5.524, 0.0, 0.0], [0.0, 5.524, 0.0], [0.0, 0.0, 7.903139]], "positions": [[1.2429, 1.5191, -0.197571], [4.0049, 1.2429, 0.197571], [1.5191, 4.2811, -0.197571], [4.2811, 4.0049, 0.197571], [0.276211, 0.0, 1.975785], [2.485789, 2.762, 1.975785], [1.5191, 1.2429, 4.14914], [4.2811, 1.5191, 3.753999], [1.2429, 4.0049, 4.14914], [4.0049, 4.2811, 3.753999], [-0.276211, 0.0, 5.927354], [3.038211, 2.762, 5.927354], [0.0, 0.0, 0.0], [2.762, 2.762, 0.0], [0.0, 0.0, 3.951569], [2.762, 2.762, 3.951569], [2.762, 0.0, 1.975785], [0.0, 2.762, 1.975785], [2.762, 0.0, 5.927354], [0.0, 2.762, 5.927354]]}, "structure_after_relaxing_A": {"symbols": ["O", "O", "O", "O", "O", "O", "O", "O", "O", "O", "O", "O", "Ti", "Ti", "Ti", "Ti", "Pb", "Pb", "Pb", "Pb"], "cell": [[5.524, 0.0, 0.0], [0.0, 5.524, 0.0], [0.0, -0.000672, 7.927784]], "positions": [[1.275947, 1.485381, 7.925175], [4.037947, 1.275946, 0.002609], [1.486053, 4.247381, 7.925175], [4.248053, 4.037946, 0.002609], [0.004009, -0.000168, 1.981946], [2.757991, 2.761832, 1.981946], [1.486053, 1.27561, 3.966501], [4.248053, 1.485717, 3.961283], [1.275947, 4.03761, 3.966501], [4.037947, 4.247717, 3.961283], [5.519991, -0.000504, 5.945838], [2.766009, 2.761496, 5.945838], [-0.0, -0.0, -0.0], [2.762, 2.762, -0.0], [0.0, -0.000336, 3.963892], [2.762, 2.761664, 3.963892], [2.761705, -0.000168, 1.981946], [0.000295, 2.761832, 1.981946], [2.762295, -0.000504, 5.945838], [-0.000295, 2.761496, 5.945838]]}}, {"material": "K₀.₅Ag₀.₅Ta₀.₅Nb₀.₅O₃", "is_an_ordered_model_of_an_alloy": true, "strains_along_the_cell_vectors_in_the_plane_percent": [-1.37, -1.37], "principal_strains_in_the_plane_percent": [-1.37, -1.37], "strain_along_the_growth_percent": 0.91, "mean_bonds_A": {"Ta–O": 1.979, "Nb–O": 1.981}, "mean_B_O_B_angles_degrees": {"in the plane": 166.7, "across the plane": 169.4}, "electronic_permittivity_r2scan": 5.8, "share_of_exact_exchange": 0.172, "orbitals_of_the_edges_r2scan": {"valence": {"O 2p": 0.474, "Ag 4d": 0.525}, "conduction": {"Ta 5d": 0.423, "Nb 4d": 0.57}}, "gap_eV": {"r²SCAN": 2.008, "HSE06": 3.044, "dielectric-dependent hybrid": 3.091, "that hybrid with spin–orbit coupling": 2.999}, "structure_before_relaxing_A": {"symbols": ["O", "O", "O", "O", "O", "O", "O", "O", "O", "O", "O", "O", "Ta", "Nb", "Nb", "Ta", "K", "Ag", "K", "Ag"], "cell": [[5.524, 0.0, 0.0], [0.0, 5.524, 0.0], [0.0, 0.0, 7.987064]], "positions": [[1.2429, 1.5191, -0.199677], [4.0049, 1.2429, 0.199677], [1.5191, 4.2811, -0.199677], [4.2811, 4.0049, 0.199677], [0.2762, 0.0, 1.996766], [2.4858, 2.762, 1.996766], [1.2429, 1.5191, 4.193209], [4.0049, 1.2429, 3.793855], [1.5191, 4.2811, 4.193209], [4.2811, 4.0049, 3.793855], [-0.2762, 0.0, 5.990298], [3.0382, 2.762, 5.990298], [0.0, 0.0, 0.0], [2.762, 2.762, 0.0], [0.0, 0.0, 3.993532], [2.762, 2.762, 3.993532], [2.762, 0.0, 1.996766], [0.0, 2.762, 1.996766], [2.762, 0.0, 5.990298], [0.0, 2.762, 5.990298]]}, "structure_after_relaxing_A": {"symbols": ["O", "O", "O", "O", "O", "O", "O", "O", "O", "O", "O", "O", "Ta", "Nb", "Nb", "Ta", "K", "Ag", "K", "Ag"], "cell": [[5.524, 0.0, 0.0], [0.0, 5.524, 0.0], [-0.000542, -0.000283, 7.992962]], "positions": [[1.249363, 1.51161, 7.799511], [4.008679, 1.248463, -0.00014], [1.514779, 4.275254, 7.993102], [4.274095, 4.012107, 0.193451], [0.096251, 0.157596, 1.993934], [2.603864, 2.665817, 2.002553], [1.24987, 1.511929, 4.189917], [4.01022, 1.246571, 3.995881], [1.513237, 4.277146, 3.997081], [4.273588, 4.011788, 3.803045], [5.427207, -0.157879, 5.999028], [2.919594, 2.8579, 5.99041], [0.0, 0.0, -0.0], [2.762, 2.762, -0.0], [-0.000271, -0.000142, 3.996481], [2.761729, 2.761858, 3.996481], [2.786688, -0.024942, 1.998244], [0.017092, 2.744739, 1.998251], [2.73677, 0.024659, 5.994718], [-0.017635, 2.778978, 5.994712]]}}], "superlattice": {"thicknesses_A": {"K₀.₅Ag₀.₅Ta₀.₅Nb₀.₅O₃": 22.0, "PbTiO₃": 25.8}, "atoms_held": [1, 3, 6, 8, 11, 14, 17, 20, 23, 26, 29, 31, 34, 36, 39, 42, 45, 48, 51, 53, 56, 59, 63, 66, 70, 73, 76, 79, 82, 85, 89, 92, 95, 98, 102, 105, 108, 111, 115, 118], "structure_before_relaxing_A": {"symbols": ["O", "O", "O", "O", "O", "O", "O", "O", "O", "O", "O", "O", "O", "O", "O", "O", "O", "O", "O", "O", "O", "O", "O", "O", "O", "O", "O", "O", "O", "O", "O", "O", "O", "Ta", "Ta", "Ta", "Nb", "Nb", "Nb", "Nb", "Nb", "Ta", "Ta", "Ta", "K", "K", "K", "Ag", "Ag", "Ag", "K", "K", "Ag", "Ag", "Ag", "O", "O", "O", "O", "O", "O", "O", "O", "O", "O", "O", "O", "O", "O", "O", "O", "O", "O", "O", "O", "O", "O", "O", "O", "O", "O", "O", "O", "O", "O", "O", "O", "O", "O", "O", "O", "O", "O", "O", "Ti", "Ti", "Ti", "Ti", "Ti", "Ti", "Ti", "Ti", "Ti", "Ti", "Ti", "Ti", "Ti", "Pb", "Pb", "Pb", "Pb", "Pb", "Pb", "Pb", "Pb", "Pb", "Pb", "Pb", "Pb", "Pb"], "cell": [[5.524, 0.0, 0.0], [0.0, 5.524, 0.0], [-0.00149, -0.002962, 47.745944]], "positions": [[1.248415, 1.508931, 47.552492], [1.249363, 1.51161, 7.799511], [1.248821, 1.511327, 15.792473], [4.008137, 1.24818, 7.992822], [4.007595, 1.247897, 15.985784], [1.515321, 4.275537, 0.00014], [1.514779, 4.275254, 7.993102], [1.514237, 4.274971, 15.986064], [4.273553, 4.011824, 8.186413], [4.273011, 4.011541, 16.179375], [0.096251, 0.157596, 1.993934], [0.095709, 0.157313, 9.986896], [0.095167, 0.15703, 17.979858], [2.603864, 2.665817, 2.002553], [2.603322, 2.665534, 9.995515], [2.60278, 2.665251, 17.988477], [1.24987, 1.511929, 4.189917], [1.249328, 1.511646, 12.182879], [1.248786, 1.511363, 20.175841], [4.01022, 1.246571, 3.995881], [4.009678, 1.246288, 11.988843], [4.009136, 1.246005, 19.981805], [1.513237, 4.277146, 3.997081], [1.512695, 4.276863, 11.990043], [1.512153, 4.27658, 19.983005], [4.273588, 4.011788, 3.803045], [4.273046, 4.011505, 11.796007], [4.272504, 4.011222, 19.788969], [5.427207, 5.366121, 5.999028], [5.426665, 5.365838, 13.99199], [2.919594, 2.8579, 5.99041], [2.919052, 2.857617, 13.983372], [2.91851, 2.857334, 21.976334], [0.0, 0.0, -0.0], [5.523458, -0.000283, 7.992962], [5.522916, -0.000566, 15.985924], [2.761458, 2.761717, 7.992962], [2.760916, 2.761434, 15.985924], [5.523729, -0.000142, 3.996481], [5.523187, -0.000425, 11.989443], [5.522645, -0.000708, 19.982405], [2.761729, 2.761858, 3.996481], [2.761187, 2.761575, 11.989443], [2.760645, 2.761292, 19.982405], [2.786688, 5.499058, 1.998244], [2.786146, 5.498775, 9.991206], [2.785604, 5.498492, 17.984168], [0.017092, 2.744739, 1.998251], [0.01655, 2.744456, 9.991213], [0.016008, 2.744173, 17.984175], [2.73677, 0.024659, 5.994718], [2.736228, 0.024376, 13.98768], [5.506365, 2.778978, 5.994712], [5.505823, 2.778695, 13.987674], [5.505281, 2.778412, 21.980636], [1.274456, 1.485107, 23.959983], [1.274456, 1.484435, 31.887766], [1.274456, 1.483763, 39.81555], [4.036456, 1.275, 23.9652], [4.036456, 1.274328, 31.892984], [4.036456, 1.273656, 39.820768], [4.037947, 1.275946, 0.002609], [1.484563, 4.247107, 23.959983], [1.484563, 4.246435, 31.887766], [1.484563, 4.245763, 39.81555], [4.246562, 4.037, 23.9652], [4.246562, 4.036328, 31.892984], [4.246562, 4.035656, 39.820768], [4.248053, 4.037946, 0.002609], [0.002519, -0.001114, 25.944538], [0.002519, -0.001786, 33.872322], [0.002519, -0.002458, 41.800106], [2.7565, 2.760886, 25.944538], [2.7565, 2.760214, 33.872322], [2.7565, 2.759542, 41.800106], [1.484563, 1.274664, 27.929092], [1.484563, 1.273992, 35.856876], [1.484563, 1.27332, 43.78466], [4.246562, 1.484771, 27.923874], [4.246562, 1.484099, 35.851658], [4.246562, 1.483427, 43.779442], [1.274456, 4.036664, 27.929092], [1.274456, 4.035992, 35.856876], [1.274456, 4.03532, 43.78466], [4.036456, 4.246771, 27.923874], [4.036456, 4.246099, 35.851658], [4.036456, 4.245427, 43.779442], [5.5185, -0.000778, 21.980646], [5.5185, -0.00145, 29.90843], [5.518501, -0.002122, 37.836214], [5.518501, -0.002794, 45.763998], [2.764518, 2.76055, 29.90843], [2.764518, 2.759878, 37.836214], [2.764518, 2.759206, 45.763998], [5.52251, -0.000946, 23.962592], [5.52251, -0.001618, 31.890376], [5.52251, -0.00229, 39.81816], [2.76051, 2.761054, 23.962592], [2.76051, 2.760382, 31.890376], [2.76051, 2.75971, 39.81816], [2.762, 2.762, 0.0], [5.52251, -0.001282, 27.926484], [5.52251, -0.001954, 35.854268], [5.52251, -0.002626, 43.782052], [2.76051, 2.760718, 27.926484], [2.76051, 2.760046, 35.854268], [2.76051, 2.759374, 43.782052], [2.760214, -0.001114, 25.944538], [2.760214, -0.001786, 33.872322], [2.760214, -0.002458, 41.800106], [5.522805, 2.760886, 25.944538], [5.522804, 2.760214, 33.872322], [-0.001195, 2.759542, 41.800106], [2.760804, -0.000778, 21.980646], [2.760804, -0.00145, 29.90843], [2.760804, -0.002122, 37.836214], [2.760804, -0.002794, 45.763998], [5.522214, 2.76055, 29.90843], [5.522215, 2.759878, 37.836214], [5.522215, 2.759206, 45.763998]]}, "structure_after_relaxing_A": {"symbols": ["O", "O", "O", "O", "O", "O", "O", "O", "O", "O", "O", "O", "O", "O", "O", "O", "O", "O", "O", "O", "O", "O", "O", "O", "O", "O", "O", "O", "O", "O", "O", "O", "O", "Ta", "Ta", "Ta", "Nb", "Nb", "Nb", "Nb", "Nb", "Ta", "Ta", "Ta", "K", "K", "K", "Ag", "Ag", "Ag", "K", "K", "Ag", "Ag", "Ag", "O", "O", "O", "O", "O", "O", "O", "O", "O", "O", "O", "O", "O", "O", "O", "O", "O", "O", "O", "O", "O", "O", "O", "O", "O", "O", "O", "O", "O", "O", "O", "O", "O", "O", "O", "O", "O", "O", "O", "Ti", "Ti", "Ti", "Ti", "Ti", "Ti", "Ti", "Ti", "Ti", "Ti", "Ti", "Ti", "Ti", "Pb", "Pb", "Pb", "Pb", "Pb", "Pb", "Pb", "Pb", "Pb", "Pb", "Pb", "Pb", "Pb"], "cell": [[5.524, 0.0, 0.0], [0.0, 5.524, 0.0], [-0.00149, -0.002962, 47.745944]], "positions": [[1.374151, 1.433793, 47.644577], [1.249363, 1.51161, 7.799511], [1.24886, 1.514084, 15.785085], [4.008137, 1.24818, 7.992822], [4.007484, 1.252258, 15.984366], [1.455774, 4.203627, -0.053019], [1.514779, 4.275254, 7.993102], [1.510461, 4.273862, 15.98211], [4.273553, 4.011824, 8.186413], [4.26845, 4.01727, 16.174473], [0.077397, 0.117293, 2.013929], [0.095709, 0.157313, 9.986896], [0.097896, 0.167344, 17.975079], [2.641024, 2.696395, 2.011391], [2.603322, 2.665534, 9.995515], [2.595328, 2.674203, 17.987249], [1.247033, 1.51115, 4.175342], [1.249328, 1.511646, 12.182879], [1.191543, 1.580249, 20.160698], [4.005169, 1.231253, 3.995103], [4.009678, 1.246288, 11.988843], [3.957417, 1.205609, 20.000491], [1.527143, 4.286151, 4.004813], [1.512695, 4.276863, 11.990043], [1.599079, 4.367328, 20.010128], [4.298374, 3.990218, 3.829422], [4.273046, 4.011505, 11.796007], [4.322759, 3.972487, 19.764299], [5.42596, 5.367388, 6.00534], [5.426665, 5.365838, 13.99199], [2.916701, 2.852331, 5.994411], [2.919052, 2.857617, 13.983372], [2.902039, 2.916172, 21.954352], [-0.009258, -0.055016, 0.074185], [5.523458, -0.000283, 7.992962], [5.528915, -0.002444, 15.988366], [2.761458, 2.761717, 7.992962], [2.764874, 2.758662, 15.981421], [5.506423, 0.00063, 4.031436], [5.523187, -0.000425, 11.989443], [5.521809, -0.062221, 19.985422], [2.750008, 2.77257, 3.98737], [2.761187, 2.761575, 11.989443], [2.740958, 2.704405, 19.980476], [2.773929, 5.497409, 1.971759], [2.786146, 5.498775, 9.991206], [2.793446, 5.486748, 17.96632], [-0.006026, 2.740733, 1.952802], [0.01655, 2.744456, 9.991213], [0.00539, 2.719733, 17.973967], [2.732939, 0.027269, 5.999042], [2.736228, 0.024376, 13.98768], [5.50167, 2.768137, 5.993986], [5.505823, 2.778695, 13.987674], [5.489335, 2.705098, 22.109826], [1.320538, 1.485292, 23.851697], [1.274456, 1.484435, 31.887766], [1.29533, 1.508774, 39.79344], [4.100547, 1.38844, 23.976426], [4.036456, 1.274328, 31.892984], [4.093635, 1.36576, 39.829259], [4.139234, 1.404337, -0.017799], [1.443992, 4.261742, 23.958037], [1.484563, 4.246435, 31.887766], [1.477133, 4.277755, 39.802118], [4.137439, 4.191602, 24.062038], [4.246562, 4.036328, 31.892984], [4.211012, 4.124724, 39.823188], [4.174811, 4.118833, 0.080685], [0.049157, 0.112269, 25.935768], [0.002519, -0.001786, 33.872322], [0.049705, 0.086074, 41.798674], [2.698804, 2.814028, 25.932093], [2.7565, 2.760214, 33.872322], [2.749381, 2.84257, 41.792269], [1.373848, 1.428983, 27.961484], [1.484563, 1.273992, 35.856876], [1.393632, 1.420973, 43.819724], [4.18109, 1.470671, 27.912223], [4.246562, 1.484099, 35.851658], [4.207745, 1.474798, 43.765351], [1.376833, 4.188513, 27.935013], [1.274456, 4.035992, 35.856876], [1.40276, 4.203784, 43.796288], [4.099991, 4.231227, 27.88901], [4.036456, 4.246099, 35.851658], [4.120857, 4.226552, 43.74057], [5.423943, -0.122782, 21.949968], [5.503389, 0.051288, 29.906807], [5.518501, -0.002122, 37.836214], [5.490618, 0.040127, 45.767757], [2.774283, 2.829271, 29.907127], [2.764518, 2.759878, 37.836214], [2.847759, 2.864799, 45.746869], [5.512215, -0.105248, 23.961519], [5.52251, -0.001618, 31.890376], [5.515043, -0.082443, 39.803758], [2.757612, 2.654772, 23.951357], [2.76051, 2.760382, 31.890376], [2.742754, 2.675986, 39.827474], [2.730691, 2.684709, 0.097852], [5.526953, -0.101777, 27.925572], [5.52251, -0.001954, 35.854268], [5.502328, -0.101112, 43.757593], [2.760493, 2.652773, 27.923767], [2.76051, 2.760046, 35.854268], [2.742141, 2.65656, 43.818698], [2.763717, -0.210497, 25.955877], [2.760214, -0.001786, 33.872322], [2.715558, -0.204634, 41.791373], [5.535582, 2.559284, 25.917861], [5.522804, 2.760214, 33.872322], [-0.046114, 2.569057, 41.790291], [2.754982, -0.108221, 22.147914], [2.765843, -0.142917, 29.913974], [2.760804, -0.002122, 37.836214], [2.710516, -0.193559, 45.727839], [5.525628, 2.62183, 29.90441], [5.522215, 2.759878, 37.836214], [5.440844, 2.596607, 45.740229]]}}, "run_times": ["r²SCAN relaxation of a strained layer in the DFT code, 4 runs (20 atoms): 59 to 121 s each on 16 vCPUs (AMD EPYC, Intel Xeon).", "r²SCAN bands and permittivity of a strained layer in the DFT code, 2 runs (20 atoms): 157 to 167 s each on 16 vCPUs (Intel Xeon).", "r²SCAN, HSE06, dielectric-dependent hybrid and spin–orbit levels of a strained layer in the DFT code, 2 runs (20 atoms): 142 to 286 s each on 16 vCPUs (AMD EPYC, Intel Xeon).", "r²SCAN relaxation of the superlattice (120 atoms): 422 s on 16 vCPUs (Intel Xeon)."]}